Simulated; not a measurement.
{"formula": "SnVTe4", "space_group": "C2/m", "property": "altermagnetism and spin splitting", "method": {"name": "r²SCAN+rVV10", "program": "dft", "known_error": "Its classing of a given order agreed with a second analysis for all 137 antiferromagnets in our tests, so it is as sure as the calculated order and structure."}, "notes": ["These values belong to the calculated collinear order, which may well not be the real one, and another order would have others.", "The values leave out spin–orbit coupling.", "The remaining notes are on the crystal's structure and ground state.", "r²SCAN+rVV10 can give a metal moments that are too large, or that the real one lacks, and can choose the wrong order."], "structure": {"cell": {"a": 13.092, "b": 3.78, "c": 7.239, "beta": 100.79}, "sites": [["Sn", "2a", 0, 0, 0], ["V", "2d", 0, 0.5, 0.5], ["Te", "4i", 0.1252, 0, 0.3814], ["Te", "4i", 0.3671, 0, 0.1603]], "relaxed_in": "r²SCAN+rVV10", "starting_structure": "a calculated one from the Alexandria database"}, "values": {"is_altermagnet": false, "largest_spin_moment_within_a_sphere_μB": 1.77}, "ground_state": {"method": "r²SCAN+rVV10", "program": "dft", "energy_above_hull_meV_per_atom": 92, "magnetic_order": "antiferromagnetic"}, "notes_on_the_results": {"notes": ["In the calculated order, spins are parallel out to 6.81 Å, and opposed in all of the V–V pairs at 7.24 Å and in none at 7.56 Å. The real crystal's pattern can be another.", "It isn't an altermagnet, since a translation takes one spin's atoms to the other's, which makes the two spins' bands the same at every k-point. None of the orders that were searched is one."]}}